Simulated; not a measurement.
{"formula": "KI", "space_group": "Fm-3m", "property": "Seebeck coefficient against doping and temperature", "of": {"carriers": "holes"}, "method": {"name": "Boltzmann equation at a constant relaxation time, on HSE06's bands with spin–orbit coupling, as our own script fitted them to its levels and r²SCAN's", "program": "The DFT code and BoltzTraP2 26.3.1", "known_error": "In our only tests with gaps over 1 eV in r²SCAN, on three oxides and TiCoSb, whose gaps reach 2.2 eV, it fell short of all 14 measured coefficients, typically by a third."}, "notes": ["BoltzTraP2 interpolated the bands from 38 k-points that symmetry leaves distinct, and misses further points near the edges by about 1 meV.", "Each mass is that of one parabolic band with as many holes and the same conductivity or Seebeck coefficient.", "While one sign of carrier conducts, the coefficient depends on how the relaxation time changes with energy, and not on its length. The second set of values has scattering in proportion to the density of states, which in doped crystals missed measurements by more, nearly always falling short, and sometimes had the wrong sign.", "Doping only moves the Fermi level in the static crystal's bands, which is crude at 10²¹ per cm³. Phonon drag and polarons are left out, and whether the crystal can be so doped or so heated isn't calculated.", "The remaining notes are on the crystal's structure and ground state.", "The gap of a halide in r²SCAN+rVV10 is typically 25 to 35% too narrow, by our tests.", "With spin–orbit coupling a gap in r²SCAN+rVV10 is usually too narrow, so it needn't be nearer the real one than the gap without."], "caution": "Some of these results are doubtful; see the notes after them.", "structure": {"cell": {"a": 7.005}, "sites": [["K", "4a", 0, 0, 0], ["I", "4b", 0.5, 0.5, 0.5]], "relaxed_in": "r²SCAN+rVV10", "starting_structure": "a measured one from the Crystallography Open Database"}, "values": {"net_doping_per_cm3": [1e+18, 1e+19, 1e+20, 1e+21], "seebeck_coefficient_microvolt_per_K": {"300 K": [607, 409, 219, 74], "600 K": [702, 504, 309, 135], "900 K": [760, 562, 365, 181]}, "seebeck_coefficient_with_scattering_by_density_of_states_microvolt_per_K": {"300 K": [550, 353, 168, 36], "600 K": [640, 442, 247, 76], "900 K": [693, 494, 298, 113]}, "conductivity_over_relaxation_time_1e18_per_ohm_m_s": {"300 K": [0.016, 0.16, 1.6, 13], "600 K": [0.014, 0.14, 1.4, 12], "900 K": [0.012, 0.12, 1.2, 11]}, "fermi_level_below_the_valence_band_top_eV": {"300 K": [-0.12, -0.06, 0.01, 0.13], "600 K": [-0.3, -0.18, -0.05, 0.11], "900 K": [-0.5, -0.32, -0.14, 0.07]}, "conductivity_mass_in_electron_masses": {"300 K": [1.8, 1.8, 1.8, 2.1], "600 K": [2.0, 2.0, 2.1, 2.3], "900 K": [2.4, 2.4, 2.4, 2.7]}, "seebeck_mass_in_electron_masses": {"300 K": [2.4, 2.4, 2.4, 2.5], "600 K": [2.5, 2.5, 2.5, 2.6], "900 K": [2.6, 2.6, 2.6, 2.7]}, "highest_power_factor_over_relaxation_time_1e10_W_per_m_K2_s": {"300 K": 8.7, "600 K": 22, "900 K": 34}, "doping_at_that_power_factor_per_cm3": {"300 K": 3e+20, "600 K": 9e+20, "900 K": 1e+21}, "seebeck_coefficient_at_that_power_factor_microvolt_per_K": {"300 K": 138, "600 K": 145, "900 K": 181}, "gap_of_these_bands_eV": 4.69}, "ground_state": {"method": "r²SCAN+rVV10", "program": "dft", "energy_above_hull_meV_per_atom": 0, "magnetic_order": "none"}, "notes_on_the_results": {"notes": ["The bands are r²SCAN's, corrected by a fit to HSE06's own levels at 43 k-points. Near the edges the fit misses a point that is left out of it by about 1 meV, on average.", "The bands have a gap of 4.69 eV, against a gap of 4.36 eV in r²SCAN with spin–orbit coupling.", "Within 0.3 eV of their top, the valence bands have maxima at Γ (one valley, shared by 2 bands).", "The highest power factor is sought among the dopings of 10¹⁷ to 10²¹ per cm³ that give the coefficient the carriers' own sign, and leave the Fermi level within 0.5 eV of the gap. At 900 K it is still rising at one of those limits.", "The remaining notes are on the crystal's structure and ground state.", "Only estimates put some other structures of this formula higher, so one may still be lower. They rest partly on a stored DFT result in the DFT code's r²SCAN, shifted by a fit to the scale of the DFT code's r²SCAN+rVV10, and partly on structures that a learned potential relaxed, and DFT didn't."]}, "run_times": {"this_property": ["r²SCAN single point, 2 runs (2 atoms): 3 s (5×5×5 k-mesh) and 5 s (432 k-points) on 4 vCPUs (AMD EPYC).", "r²SCAN single point with band energies, 2 runs (2 atoms, 5×5×5 k-mesh): 4 s (bands at 2 k-points) and 5 s (bands at 47 k-points) on 4 vCPUs (AMD EPYC).", "r²SCAN+SOC single point with band energies, 4 runs (2 atoms, 5×5×5 k-mesh): from 5 s (bands at 8 k-points) to 10 s (bands at 36 k-points) on 4 vCPUs (AMD EPYC), summing to 30 s.", "Gaussian-process model of a hybrid's correction to the bands, 3 runs: 1 s each on 4 vCPUs (AMD EPYC), summing to 3 s.", "HSE06+SOC single point with band energies, 2 runs (2 atoms, 4×4×4 k-mesh, light settings): 13 s (bands at 7 k-points) and 16 s (bands at 28 k-points) on 16 vCPUs (AMD EPYC).", "BoltzTraP2, band interpolation and Boltzmann transport (2 atoms, 4 bands, 38 irreducible k-points): 5 s on 4 vCPUs (AMD EPYC).", "BoltzTraP2, band interpolation and search for valleys (2 atoms, 4 bands, 38 irreducible k-points): 3 s on 4 vCPUs (AMD EPYC).", "Together these used 12 vCPU-minutes."]}}